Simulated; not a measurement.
{"formula": "As2SeS2", "space_group": "P2_1/c", "property": "Bader charges", "method": {"name": "r²SCAN+rVV10, with Bader's analysis of the density", "program": "our DFT code", "known_error": "In our tests on over 100 crystals, our DFT code's and VASP's mean charges of an element differed by 0.01 e in the median, and by about 0.3 e at most, in perchlorates, where our DFT code's match a calculation with all the electrons."}, "notes": ["A Bader charge is not an oxidation state: in a salt it's usually smaller, and in an alloy it also counts how the atoms share the space.", "Our own script averages the atoms' charges, and gives any maximum of the density on a bond between two like atoms of a non-metal or metalloid to those atoms.", "The remaining notes are on the crystal's structure and ground state.", "The gap in r²SCAN+rVV10 is typically 20 to 30% too narrow, by our tests."], "caution": "The crystal's structure or ground state is in some doubt; see the notes after the results.", "structure": {"cell": {"a": 4.483, "b": 9.458, "c": 11.921, "beta": 107.48}, "sites": [["As", "4e", 0.053, 0.1288, 0.2785], ["As", "4e", 0.2881, 0.673, 0.9833], ["Se", "4e", 0.1802, 0.0825, 0.6633], ["S", "4e", 0.0602, 0.7044, 0.5987], ["S", "4e", 0.3688, 0.6313, 0.3831]], "relaxed_in": "r²SCAN+rVV10", "starting_structure": "a calculated one from the Alexandria database"}, "values": {"mean_charges_e": {"As": 0.75, "Se": -0.37, "S": -0.56}, "mean_basin_volumes_Å3": {"As": 19.7, "Se": 27.3, "S": 26.9}}, "ground_state": {"method": "r²SCAN+rVV10", "program": "our DFT code", "energy_above_hull_meV_per_atom": 20, "magnetic_order": "none"}, "notes_on_the_results": {"notes": ["The remaining notes are on the crystal's structure and ground state.", "The crystal lies 20 meV per atom above another structure of this formula, one from our own calculations in space group P2_1/c too but with its atoms arranged differently."]}, "run_times": {"this_property": ["Our DFT code, r²SCAN+rVV10 single point with Bader charges (20 atoms, 84 k-points): 19 s on 16 vCPUs (AMD EPYC)."]}}